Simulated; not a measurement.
{"formula": "CmSF", "space_group": "P4/nmm", "property": "refractive index and optical absorption", "method": {"name": "r²SCAN by independent particles, moved to HSE06's gap, without excitons, local fields, phonons or spin–orbit coupling", "program": "dft", "known_error": "We have no test on magnets, and in our tests on 54 other crystals with direct gaps over 1.2 eV, it missed the refractive index measured below the gap by 3% on average."}, "notes": ["In a magnet one shift for all transitions is crude, and those within an ion's own shell, which colour many such crystals, are missing. If p, d or f levels of Cm form a band edge, spin–orbit coupling mixes them, which can brighten a weak or forbidden transition, though not one that parity forbids, and can shrink the spread between polarisations. r²SCAN misplaces the f levels of Cm, so the transitions from or to them are unreliable.", "Spin–orbit coupling, which is left out, narrows the band gap by an estimated 0.10 eV, and may move the onsets by as much.", "The onsets share the error of HSE06's gap. We have no test on such magnets, and in our tests on four magnetic dioxides of actinides HSE06 missed the measured gap by 0.3 eV on average.", "The remaining notes are on the crystal's structure and ground state.", "Nearly all the compounds of Cm from which the hull is built are copies of like elements' compounds, so a missing competing phase is likelier than usual.", "The gap in r²SCAN is typically 20 to 30% too narrow, by our tests.", "r²SCAN can choose the wrong magnetic order, or give one to a crystal that really has none."], "caution": "Some of these results are doubtful; see the notes after them.", "values": {"refractive_index_at_long_wavelengths": 2.4, "electronic_permittivity": 5.78, "refractive_index_at_589_nm": 2.53, "refractive_index_at_589_nm_by_polarisation": {"across c": 2.6, "along c": 2.37}, "birefringence_at_long_wavelengths": 0.183, "birefringence_at_589_nm": 0.237, "abbe_number": null, "onset_of_direct_absorption_at_1_per_μm_eV": 3.04, "onset_above_band_gap_eV": 0.74, "onset_of_direct_absorption_at_10_per_μm_eV": 3.59, "direct_absorption_at_589_nm_per_μm": 0, "efficiency_of_an_ideal_solar_cell_0.5_μm_thick_by_direct_absorption_percent": 6.1}, "structure": {"origin_choice": 2, "cell": {"a": 3.9, "c": 6.93}, "sites": [["Cm", "2c", 0.25, 0.25, 0.232], ["S", "2c", 0.25, 0.25, 0.6475], ["F", "2a", 0.75, 0.25, 0]], "relaxed_in": "r²SCAN", "starting_structure": "a guess, made by putting other elements into another crystal's structure, with its cell estimated from like compounds, by learned potentials and a fit to DFT's volumes"}, "ground_state": {"method": "r²SCAN", "program": "dft", "energy_above_hull_meV_per_atom": 0, "magnetic_order": "antiferromagnetic"}, "notes_on_the_results": {"notes": ["Every transition is moved up by 0.49 eV, which makes the least direct gap 2.30 eV, as in HSE06. That is also its band gap.", "The transition across r²SCAN's least direct gap is forbidden or nearly so: its Kane energy 2|p|²/m is under 0.01 eV. The first transition at that point whose mean Kane energy is 1 eV or more lies 1.09 eV higher.", "Direct absorption that is under 1 per μm, but can still matter in a thick piece, begins at the least direct gap of 2.30 eV.", "Some polarisation reaches 1 per μm at 2.79 eV, and at 3.46 eV all of them do, a spread of 0.67 eV. By axis, it is first reached at 2.80 eV across c and 3.46 eV along c.", "Up to 9 eV, the mean ε₂, smoothed by 0.1 eV, has peaks of 4.0 at 4.3 eV, 9.1 at 6.7 eV and 8.8 at 8.4 eV.", "The mean index rises by 0.1148 from 656 to 486 nm, for an Abbe number of 13.3, which doesn't count, since the crystal absorbs at or near those wavelengths.", "Sunlight (AM1.5G) offers 8.9 mA/cm² above the band gap of 2.30 eV, of which a film 500 nm thick on a mirror, with no reflection at its front, absorbs 3.4. With only the radiative loss of a perfect absorber with that gap, a film's efficiency would be 6.1%.", "The order of its spins splits polarisations that the given structure makes alike, so the spread of the onsets is unsure, and the birefringence may owe something to that order."]}, "run_times": {"this_property": ["HSE06 single point with band energies (12 atoms, 32 k-points, bands at 1 k-point, spin-polarised): 1.8 min on 16 vCPUs (Intel Xeon).", "PBEsol+U single point (12 atoms, 3×3×3 k-mesh, spin-polarised): 14 s on 4 vCPUs (Intel Xeon).", "HSE06 single point (12 atoms, 32 k-points, spin-polarised): 1.9 min on 16 vCPUs (Intel Xeon).", "r²SCAN single point with independent-particle optics (12 atoms, 192 k-points, 91 empty bands, k·p interpolation between the k-points, spin-polarised): 63 min on 4 vCPUs (Intel Xeon).", "r²SCAN single point with independent-particle optics (12 atoms, 192 k-points, 1 k-point for the optics, 67 empty bands, spin-polarised): 88 s on 16 vCPUs (Intel Xeon).", "Together these used 5.6 vCPU-hours."]}}